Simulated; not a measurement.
{"formula": "Hf2ZrPd4Sb4", "space_group": "I-42m", "property": "orbital make-up of the electronic states", "method": {"name": "r²SCAN, with Löwdin's projections of the states", "program": "our DFT code", "known_error": "In our tests on 61 crystals, our DFT code and VASP agreed within 0.05 eV on a centre and 1 point on a share nine times in ten, but another choice of orbitals often changes a share by 10 to 60% of itself, and typically moves a centre by 0.1 eV, or by 0.3 for an early metal's d and 0.7 for a metal's p."}, "notes": ["Our DFT code projects the states on free atoms' orbitals, made orthogonal by Löwdin's method, and our own script averages over energy, so counts and shares are approximate.", "A shell's centre is the mean energy of the middle 80% of its filled states, over all its element's atoms, and its marks are the means around their 10% and 90% points. Its count includes its share of the bonds, so a formally empty shell has one too.", "Energies are from the valence-band top, and states are counted down to −12 eV, or −17 for Hf 5d, Zr 4d, Sb 5s and Sb 5p. A shell may have gaps between its marks, so its centre is a mean and needn't be a level. Weight in a distant band can pull a mark far out, and the centre too.", "The shares of the highest filled and the lowest empty state are means over any states that are degenerate with them. Those within 0.3 eV can differ, since a flatter band nearby can outweigh that state.", "The rest of the states lies in shells that aren't named, such as most elements' outer s, or in no orbital, as between the atoms. Most metals' empty p shells aren't projected on, so their neighbours' counts and shares take in part of that weight.", "These states are calculated without spin–orbit coupling, which would split Hf 5d and Sb 5p."], "caution": "The crystal's structure or ground state is in some doubt; see the notes after the results.", "structure": {"cell": {"a": 6.336, "c": 12.452}, "sites": [["Hf", "4d", 0, 0.5, 0.25], ["Zr", "2a", 0, 0, 0], ["Pd", "8i", 0.2407, 0.2407, 0.13], ["Sb", "4c", 0, 0.5, 0], ["Sb", "4e", 0, 0, 0.2606]], "relaxed_in": "r²SCAN", "starting_structure": "a calculated one from the Open Quantum Materials Database"}, "values": {"filled_shells": {"Hf 5d": {"electrons_per_atom": 2.9, "centre_eV": -2.65, "lower_mark_eV": -6.6, "upper_mark_eV": -0.5}, "Zr 4d": {"electrons_per_atom": 3.0, "centre_eV": -2.35, "lower_mark_eV": -5.9, "upper_mark_eV": -0.4}, "Pd 4d": {"electrons_per_atom": 9.2, "centre_eV": -3.9, "lower_mark_eV": -5.1, "upper_mark_eV": -2.3}, "Sb 5s": {"electrons_per_atom": 1.5, "centre_eV": -9.7, "lower_mark_eV": -10.5, "upper_mark_eV": -5.1}, "Sb 5p": {"electrons_per_atom": 3.7, "centre_eV": -2.98, "lower_mark_eV": -5.4, "upper_mark_eV": -0.8}}, "shares_within_0.3_eV_of_the_valence_band_top_percent": {"Hf 5d": 39, "Sb 5p": 30, "Zr 4d": 17, "Pd 4d": 7, "Sb 5s": 1, "the rest": 6}, "shares_within_0.3_eV_of_the_conduction_band_bottom_percent": {"Hf 5d": 31, "Zr 4d": 23, "Pd 4d": 20, "Sb 5p": 19, "Sb 5s": 2, "the rest": 6}, "shares_of_the_highest_filled_state_percent": {"Hf 5d": 46, "Zr 4d": 35, "Sb 5p": 11, "Pd 4d": 3, "the rest": 6}, "shares_of_the_lowest_empty_state_percent": {"Hf 5d": 37, "Pd 4d": 27, "Sb 5p": 20, "Sb 5s": 7, "Zr 4d": 2, "the rest": 8}}, "ground_state": {"method": "r²SCAN", "program": "our DFT code", "energy_above_hull_meV_per_atom": 0, "magnetic_order": "none"}, "repeats": [{"of": "the analysis of the shells", "report": ["Our own script projected VASP's r²SCAN states of our DFT code's structure on free atoms' orbitals, made orthogonal by Löwdin's method, so counts and shares are approximate.", "Filled states per atom, of the shells that this analysis covers, with their centre, and in brackets their mean energies around the 10% and the 90% mark: Hf 5d, 2.9 electrons at −2.66 eV (−6.67 to −0.49); Zr 4d, 2.9 electrons at −2.36 eV (−5.99 to −0.45); Pd 4d, 9.2 electrons at −3.90 eV (−5.07 to −2.27); Sb 5s, 1.5 electrons at −9.69 eV (−10.54 to −4.98); Sb 5p, 3.7 electrons at −2.98 eV (−5.38 to −0.75).", "Energies are from the valence-band top, and states are counted down to −12 eV, or −17 for Hf 5d, Zr 4d, Sb 5s and Sb 5p. A shell may have gaps between its marks, and a little weight in a distant band can pull either one far out."]}, {"of": "the analysis of the band edges", "report": ["Our own script projected VASP's r²SCAN states of our DFT code's structure on free atoms' orbitals, made orthogonal by Löwdin's method, so counts and shares are approximate.", "States within 0.3 eV of the valence-band top: 39% Hf 5d, 30% Sb 5p, 17% Zr 4d, 7% Pd 4d, 1% Sb 5s and 7% in other orbitals. The highest filled state itself is 46% Hf 5d, 34% Zr 4d, 11% Sb 5p, 3% Pd 4d and 7% in other orbitals.", "States within 0.3 eV of the conduction-band bottom: 31% Hf 5d, 22% Zr 4d, 20% Pd 4d, 19% Sb 5p, 2% Sb 5s and 7% in other orbitals. The lowest empty state itself is 36% Hf 5d, 27% Pd 4d, 19% Sb 5p, 7% Sb 5s, 2% Zr 4d and 9% in other orbitals.", "The analysis covers only Hf 5d, Zr 4d, Pd 4d, Sb 5s and Sb 5p, so any other shell, such as the s of Hf, Zr and Pd, counts among the other orbitals, however large its part."]}], "notes_on_the_results": {"notes": ["The remaining notes are on the crystal's structure and ground state.", "Without spin–orbit coupling, a narrow gap in r²SCAN of a compound of Sb, Te, Hg or Tl can be too wide as well as too narrow."]}, "run_times": {"this_property": ["Our DFT code, r²SCAN single point with density of states (11 atoms, 5×5×5 k-mesh, 10×10×10 k-mesh for the density of states): 36 s on 16 vCPUs (AMD EPYC)."]}}